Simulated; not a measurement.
{"formula": "Ba2Ag5Zn5", "space_group": "Amm2", "property": "relaxed structure and formation energy", "method": {"name": "r²SCAN", "program": "dft", "known_error": "On alloys and other crystals with few anions or none in our tests, it missed measured formation enthalpies by 0.05 eV per atom and volumes by 1.5% on average. Its competing phases and elements may have used any of our builds. Put on one zero, their energies agreed within 0.13 meV per atom in nine of ten, but about one magnetic run in fifty ended in another state."}, "notes": ["A learned potential took the relaxation's first steps, and DFT finished it. No distortion of lower symmetry was looked for, except any that an order of spins or orbitals brings, so the crystal may be unstable against one.", "The hull is built from a list of measured and predicted phases of these elements, in the same method. Most of those were relaxed by a learned potential and then loosely by DFT, which in a few left the potential's cell as it was.", "In our tests the cohesive energies of 22 transition metals missed by 0.4 eV per atom on average, and a compound carries its elements' errors in proportion.", "The states at the Fermi level are averaged over about 0.1 eV.", "A label such as Ba1 counts that element's sites, in the structure's order.", "The formation energy is relative to bcc Ba, fcc Ag and hcp Zn.", "Our list of phases has no other structure of this formula, so none was compared."], "structure": {"cell": {"a": 5.367, "b": 10.822, "c": 8.877}, "sites": [["Ba", "2a", 0, 0, 0], ["Ba", "2b", 0.5, 0, 0.3456], ["Ag", "2a", 0, 0, 0.6078], ["Ag", "4d", 0, 0.1955, 0.3942], ["Ag", "4e", 0.5, 0.1866, 0.9374], ["Zn", "2b", 0.5, 0, 0.7366], ["Zn", "8f", 0.253, 0.2091, 0.6654]], "relaxed_in": "r²SCAN", "before_relaxation": {"source": "a calculated one, made by putting other elements into a structure from the Materials Project or the Crystallography Open Database and relaxing it with the learned potential PET-OMat", "space_group": "Amm2", "cell": {"a": 5.506, "b": 10.892, "c": 8.976}, "sites": [["Ba", "2a", 0, 0, 0], ["Ba", "2b", 0.5, 0, 0.3463], ["Ag", "2a", 0, 0, 0.6093], ["Ag", "4d", 0, 0.1955, 0.3963], ["Ag", "4e", 0.5, 0.1882, 0.9383], ["Zn", "2b", 0.5, 0, 0.7391], ["Zn", "8f", 0.252, 0.2115, 0.6669]]}}, "values": {"formation_energy_eV_per_atom": -0.226, "energy_above_hull_meV_per_atom": 5, "cohesive_energy_eV_per_atom": 2.37, "band_gap_eV": 0.0, "states_at_fermi_level_per_eV_per_atom": 0.48, "unenhanced_sommerfeld_coefficient_mJ_per_K2_per_mol_of_atoms": 1.13, "density_g_per_cm3": 7.35, "volume_Å3_per_atom": 21.48, "magnetic_order": "none", "dimensions_of_bonding": 3, "is_polar": true, "nearest_neighbours_Å": {"Ag–Zn": 2.65, "Zn–Zn": 2.65, "Ba–Ag": 3.4}, "neighbours": {"Ba1": "9 Ag (7 at 3.40 to 3.48 and 2 at 4.09 Å), 10 Zn (2 at 3.56, 4 at 3.73 and 4 at 3.97 Å) and 2 Ba at 4.08 Å", "Ba2": "10 Ag (8 at 3.44 to 3.55 and 2 at 4.15 Å), 9 Zn (1 at 3.47, 4 at 3.77 and 4 at 3.86 Å) and 2 Ba at 4.08 Å", "Ag1": "6 Zn (4 at 2.69 and 2 at 2.92 Å), 2 Ag at 2.84 Å and 3 Ba (1 at 3.48 and 2 at 3.55 Å)", "Ag2": "4 Zn (2 at 2.65 and 2 at 2.77 Å), 3 Ag (1 at 2.84 and 2 at 3.00 Å) and 4 Ba (1 at 3.43, 2 at 3.44 and 1 at 4.09 Å)", "Ag3": "5 Zn (2 at 2.67, 1 at 2.69 and 2 at 2.77 Å), 2 Ag at 3.00 Å and 4 Ba (2 at 3.40, 1 at 3.49 and 1 at 4.15 Å) [1 more Ag at 4.04 Å]", "Zn1": "4 Ag (2 at 2.69 and 2 at 2.92 Å), 4 Zn at 2.70 Å and 3 Ba (1 at 3.47 and 2 at 3.56 Å)", "Zn2": "3 Zn (1 at 2.65, 1 at 2.70 and 1 at 2.72 Å), 5 Ag at 2.65 to 2.77 Å and 4 Ba at 3.73 to 3.97 Å"}, "lowest_mixture_of_other_formulas": [{"formula": "BaAg3Zn2", "space_group": "Cmcm", "share_of_atoms": 0.676, "formation_energy_eV_per_atom": -0.225, "structure_is_from": "OQMD"}, {"formula": "BaZn13", "space_group": "Fm-3c", "share_of_atoms": 0.206, "formation_energy_eV_per_atom": -0.216, "structure_is_from": "the Materials Project"}, {"formula": "BaAg2", "space_group": "P6/mmm", "share_of_atoms": 0.118, "formation_energy_eV_per_atom": -0.291, "structure_is_from": "the Materials Project"}], "energy_above_that_mixture_meV_per_atom": 5}, "notes_on_the_results": {"notes": ["The BaAg₂ in the mixture lies 7 meV per atom below a measured form, which is in space group Imma (COD 2009180).", "No lower state came from starting with parallel spins."]}, "run_times": {"relaxation_and_ground_state": ["r²SCAN single point, 5 runs (12 atoms): from 23 s (120 k-points, light settings) to 55 s (336 k-points) on 4 vCPUs (AMD EPYC), summing to 3.1 min.", "r²SCAN relaxation, 2 runs (12 atoms): 20 s (180 k-points, 5 steps) and 33 s (336 k-points, 4 steps) on 16 vCPUs (AMD EPYC).", "r²SCAN single point with band energies (12 atoms, 192 k-points, bands at 144 k-points): 41 s on 16 vCPUs (AMD EPYC).", "Together these used 37 vCPU-minutes."]}}